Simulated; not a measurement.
{"formula": "IrZn15", "space_group": "P-6m2", "property": "relaxed structure and formation energy", "method": {"name": "r²SCAN", "program": "dft", "known_error": "On alloys and other crystals with few anions or none in our tests, it missed measured formation enthalpies by 0.05 eV per atom and volumes by 1.5% on average. Its competing phases and elements may have used any of our builds. Put on one zero, their energies agreed within 0.13 meV per atom in nine of ten, but about one magnetic run in fifty ended in another state."}, "notes": ["A learned potential took the relaxation's first steps, and DFT finished it. No distortion of lower symmetry was looked for, except any that an order of spins or orbitals brings, so the crystal may be unstable against one.", "The values with spin–orbit coupling rest on a further run, with no atom moved. All the others leave it out.", "The hull is built from a list of measured and predicted phases of these elements, in the same method. Most of those were relaxed by a learned potential and then loosely by DFT, which in a few left the potential's cell as it was.", "In our tests the cohesive energies of 22 transition metals missed by 0.4 eV per atom on average, and a compound carries its elements' errors in proportion.", "The states at the Fermi level are averaged over about 0.1 eV.", "A label such as Zn1 counts that element's sites, in the structure's order.", "The formation energy is relative to fcc Ir and hcp Zn.", "Our list of phases has no other structure of this formula, so none was compared."], "values": {"formation_energy_eV_per_atom": -0.079, "energy_above_hull_meV_per_atom": 28, "cohesive_energy_eV_per_atom": 1.9, "band_gap_eV": 0.0, "states_at_fermi_level_per_eV_per_atom": 0.21, "unenhanced_sommerfeld_coefficient_mJ_per_K2_per_mol_of_atoms": 0.48, "density_g_per_cm3": 8.75, "volume_Å3_per_atom": 13.91, "magnetic_order": "none", "formation_energy_with_spin_orbit_eV_per_atom": -0.076, "band_gap_with_spin_orbit_eV": 0.0, "states_at_fermi_level_with_spin_orbit_per_eV_per_atom": 0.21, "dimensions_of_bonding": 3, "is_polar": false, "nearest_neighbours_Å": {"Zn–Zn": 2.62, "Ir–Zn": 2.65}, "neighbours": {"Ir": "12 Zn (6 at 2.65 and 6 at 2.73 Å) [anticuboctahedron]", "Zn1": "12 Zn (6 at 2.68 and 6 at 2.73 Å) [anticuboctahedron]", "Zn2": "12 Zn (3 at 2.62, 3 at 2.71 and 6 at 2.73 Å) [anticuboctahedron]", "Zn3": "10 Zn at 2.66 to 2.79 Å and 2 Ir at 2.73 Å [anticuboctahedron]", "Zn4": "12 Zn at 2.62 to 2.75 Å [anticuboctahedron]", "Zn5": "1 Ir at 2.65 Å and 11 Zn at 2.66 to 2.74 Å [anticuboctahedron]"}, "lowest_mixture_of_other_formulas": [{"formula": "IrZn13", "space_group": "C2/m", "share_of_atoms": 0.875, "formation_energy_eV_per_atom": -0.122, "structure_is_by_analogy": true}, {"formula": "Zn", "share_of_atoms": 0.125}], "energy_above_that_mixture_meV_per_atom": 28}, "structure": {"cell": {"a": 5.46, "c": 8.62}, "sites": [["Ir", "1a", 0, 0, 0], ["Zn", "1b", 0, 0, 0.5], ["Zn", "2h", "1/3", "2/3", 0.2584], ["Zn", "3j", 0.4966, 0.5034, 0], ["Zn", "3k", 0.5014, 0.4986, 0.5], ["Zn", "6n", 0.8339, 0.1661, 0.2476]], "relaxed_in": "r²SCAN", "before_relaxation": {"source": "a calculated one from the Alexandria database", "space_group": "P-6m2", "cell": {"a": 5.417, "c": 9.266}, "sites": [["Ir", "1a", 0, 0, 0], ["Zn", "1b", 0, 0, 0.5], ["Zn", "2h", "1/3", "2/3", 0.2648], ["Zn", "3j", 0.4969, 0.5031, 0], ["Zn", "3k", 0.5028, 0.4972, 0.5], ["Zn", "6n", 0.8337, 0.1663, 0.2428]]}}, "notes_on_the_results": {"notes": ["The relaxed crystal is itself among the listed phases, one from Alexandria.", "No lower state came from starting with parallel or opposed spins."]}, "run_times": {"relaxation_and_ground_state": ["The learned potential PET-MAD, first guess at the structure, which DFT may not use (16 atoms): 12 s on 4 vCPUs (Intel Xeon).", "r²SCAN single point, 6 runs (16 atoms): from 16 s (75 k-points, spin-polarised) to 34 s (196 k-points, spin-polarised, light settings) on 4 vCPUs (AMD EPYC), summing to 2.5 min.", "r²SCAN single point, 4 runs: from 16 s (32 atoms, 98 k-points, spin-polarised, light settings) to 27 s (32 atoms, 96 k-points, spin-polarised, light settings) on 16 vCPUs (AMD EPYC), summing to 89 s.", "r²SCAN relaxation, 2 runs (16 atoms): 14 s (245 k-points, 6 steps) and 32 s (1,152 k-points, 4 steps) on 16 vCPUs (AMD EPYC).", "r²SCAN single point with band energies (16 atoms, 245 k-points, bands at 95 k-points): 16 s on 16 vCPUs (AMD EPYC).", "r²SCAN single point with density of states (16 atoms, 108 k-points, 864-point k-mesh for the density of states): 16 s on 16 vCPUs (AMD EPYC).", "r²SCAN+SOC single point with density of states (16 atoms, 108 k-points, 864-point k-mesh for the density of states): 34 s on 16 vCPUs (AMD EPYC).", "Together these used 64 vCPU-minutes."]}}